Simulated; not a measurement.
{"formula": "Ra4CoRe2O12", "space_group": "R-3m", "property": "magnetic ground state among collinear orders", "method": {"name": "r²SCAN+U (U = 2.3 eV on Co)", "program": "dft", "known_error": "On oxides and halides with a U in our tests, it told rightly whether a magnet has a net moment or is an antiferromagnet in 158 of 184, missed measured ordered moments by 0.3 μB on average, and gave an order to 10 of 11 that really have none."}, "notes": ["The moments are spins alone, and a site's is that within a sphere whose radius is about 0.4 of its atom's shortest bond.", "The values with spin–orbit coupling rest on a further run, with no atom moved and the spins started along c. All the others leave it out.", "Nearly all the compounds of Ra from which the hull is built are copies of like elements' compounds, so a missing competing phase is likelier than usual.", "In our tests on oxides, the gap in r²SCAN with a U missed measured ones by 0.5 eV on average, and was about as often too wide as too narrow."], "caution": "Some of these results are doubtful; see the notes after them.", "values": {"magnetic_order": "ferromagnetic", "kind_of_order_is_decided_in_this_method": false, "net_moment_μB_per_formula_unit": 3.0, "magnetisation_T": 0.13, "site_moments_μB": {"Co": 2.67}, "with_spin_orbit": {"sizes_of_spin_moments_μB": {"Co": 2.67}, "net_spin_moment_μB_per_formula_unit": 3.0}, "without_it_on_the_same_k_points": {"sizes_of_spin_moments_μB": {"Co": 2.67}, "net_spin_moment_μB_per_formula_unit": 3.0}, "list_of_orders": [{"order": "parallel spins", "energy_meV_per_magnetic_atom": 0}, {"order": "spins opposed in none of the Co–Co pairs at 5.82 Å and all at 10.04 Å", "energy_meV_per_magnetic_atom": 0.0}, {"order": "spins opposed in 2/3 of the Co–Co pairs at 5.82 Å and 2/3 at 10.04 Å", "energy_meV_per_magnetic_atom": 0.1}, {"order": "spins opposed in 2/3 of the Co–Co pairs at 5.82 Å and 1/3 at 10.04 Å", "energy_meV_per_magnetic_atom": 0.1}]}, "structure": {"cell": {"a": 5.818, "c": 28.392}, "sites": [["Ra", "6c", 0, 0, 0.1308], ["Ra", "6c", 0, 0, 0.2919], ["Co", "3a", 0, 0, 0], ["Re", "6c", 0, 0, 0.4182], ["O", "18h", 0.1529, 0.8471, 0.4528], ["O", "18h", 0.1556, 0.8444, 0.6229]], "relaxed_in": "r²SCAN+U (U = 2.3 eV on Co)", "starting_structure": "a guess, made by putting other elements into another crystal's structure, with its cell estimated from like compounds, by learned potentials and a fit to DFT's volumes"}, "ground_state": {"method": "r²SCAN+U", "program": "dft", "energy_above_hull_meV_per_atom": 0}, "notes_on_the_results": {"notes": ["By their coarse meshes of k-points, the list's energies can be several meV off.", "The lowest orders that were compared lie within 1 meV per magnetic atom of each other, so in this method the crystal would order only below about 10 K, if at all, unless other pairs of spins couple more strongly.", "The magnetic order is undecided, since the lowest states are too close to rank with confidence. One of them has opposed spins and no net moment, and the values are for another.", "This is the lowest state found from five collinear starts. The list's distances and energies, per Co, are from rougher runs with fewer k-points, on the structure relaxed from parallel spins. With the full k-points, and relaxed only where that promised a gain, the best other state lies within 0.1 meV per Co of it. The list leaves out the state without moments, which lies at +2734.", "The electrons with a U may settle in several states, and this is the lowest that a search found in this cell."]}}